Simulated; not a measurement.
{"formula": "C16H16F3NO4", "space_group": "P-1", "property": "electric field gradients and quadrupole couplings", "method": {"name": "r²SCAN+rVV10", "program": "dft", "known_error": "In our tests on 74 crystals, 83 quadrupole couplings of various elements lay typically 10% from the measured ones, and within 25% four times in five, though small ones can be far off."}, "notes": ["The gradients are for atoms at rest. Vzz is the tensor's principal value of largest size. A coupling is the size of eQVzz/h, for the isotope's tabulated quadrupole moment Q (Stone, IAEA, INDC(NDS)-0833, 2021). A site's number counts its element's sites in the structure's order.", "Our tests had no ²H, and no ¹⁴N in a molecule. Where water or a CH₃, NH₃ or NH₄ group turns, a measured coupling is an average, and can be far smaller.", "The remaining notes are on the crystal's structure and ground state.", "In a crystal of molecules, the gap in r²SCAN+rVV10 was typically 35 to 45% narrower than by G₀W₀ in our tests."], "caution": "Some of these results are doubtful; see the notes after them.", "values": {"sites": {"C1": {"Vzz_1e21_V_per_m2": 2.23, "asymmetry": 0.31}, "C2": {"Vzz_1e21_V_per_m2": -3.87, "asymmetry": 0.07}, "C3": {"Vzz_1e21_V_per_m2": 1.7, "asymmetry": 0.21}, "C4": {"Vzz_1e21_V_per_m2": 2.8, "asymmetry": 0.58}, "C5": {"Vzz_1e21_V_per_m2": 0.76, "asymmetry": 0.35}, "C6": {"Vzz_1e21_V_per_m2": -1.67, "asymmetry": 0.94}, "C7": {"Vzz_1e21_V_per_m2": 1.94, "asymmetry": 0.19}, "C8": {"Vzz_1e21_V_per_m2": -2.63, "asymmetry": 0.21}, "C9": {"Vzz_1e21_V_per_m2": 3.41, "asymmetry": 0.15}, "C10": {"Vzz_1e21_V_per_m2": -3.18, "asymmetry": 0.29}, "C11": {"Vzz_1e21_V_per_m2": 2.05, "asymmetry": 0.08}, "C12": {"Vzz_1e21_V_per_m2": 1.81, "asymmetry": 0.14}, "C13": {"Vzz_1e21_V_per_m2": 1.94, "asymmetry": 0.14}, "C14": {"Vzz_1e21_V_per_m2": 4.7, "asymmetry": 0.04}, "C15": {"Vzz_1e21_V_per_m2": 5.11, "asymmetry": 0.17}, "C16": {"Vzz_1e21_V_per_m2": 3.24, "asymmetry": 0.96}, "H1": {"Vzz_1e21_V_per_m2": 2.81, "asymmetry": 0.1, "isotope": "2H", "quadrupole_coupling_size_MHz": 0.194, "highest_NQR_line_MHz": 0.15}, "H2": {"Vzz_1e21_V_per_m2": 2.79, "asymmetry": 0.04, "isotope": "2H", "quadrupole_coupling_size_MHz": 0.193, "highest_NQR_line_MHz": 0.147}, "H3": {"Vzz_1e21_V_per_m2": 2.73, "asymmetry": 0.07, "isotope": "2H", "quadrupole_coupling_size_MHz": 0.189, "highest_NQR_line_MHz": 0.145}, "H4": {"Vzz_1e21_V_per_m2": 2.84, "asymmetry": 0.03, "isotope": "2H", "quadrupole_coupling_size_MHz": 0.196, "highest_NQR_line_MHz": 0.149}, "H5": {"Vzz_1e21_V_per_m2": 2.71, "asymmetry": 0.08, "isotope": "2H", "quadrupole_coupling_size_MHz": 0.188, "highest_NQR_line_MHz": 0.144}, "H6": {"Vzz_1e21_V_per_m2": 2.86, "asymmetry": 0.06, "isotope": "2H", "quadrupole_coupling_size_MHz": 0.197, "highest_NQR_line_MHz": 0.151}, "H7": {"Vzz_1e21_V_per_m2": 2.76, "asymmetry": 0.06, "isotope": "2H", "quadrupole_coupling_size_MHz": 0.191, "highest_NQR_line_MHz": 0.146}, "H8": {"Vzz_1e21_V_per_m2": 2.72, "asymmetry": 0.07, "isotope": "2H", "quadrupole_coupling_size_MHz": 0.188, "highest_NQR_line_MHz": 0.144}, "H9": {"Vzz_1e21_V_per_m2": 2.93, "asymmetry": 0.07, "isotope": "2H", "quadrupole_coupling_size_MHz": 0.203, "highest_NQR_line_MHz": 0.156}, "H10": {"Vzz_1e21_V_per_m2": 2.92, "asymmetry": 0.09, "isotope": "2H", "quadrupole_coupling_size_MHz": 0.202, "highest_NQR_line_MHz": 0.155}, "H11": {"Vzz_1e21_V_per_m2": 2.86, "asymmetry": 0.09, "isotope": "2H", "quadrupole_coupling_size_MHz": 0.197, "highest_NQR_line_MHz": 0.152}, "H12": {"Vzz_1e21_V_per_m2": 2.78, "asymmetry": 0.02, "isotope": "2H", "quadrupole_coupling_size_MHz": 0.192, "highest_NQR_line_MHz": 0.145}, "H13": {"Vzz_1e21_V_per_m2": 2.8, "asymmetry": 0.07, "isotope": "2H", "quadrupole_coupling_size_MHz": 0.194, "highest_NQR_line_MHz": 0.149}, "H14": {"Vzz_1e21_V_per_m2": 2.73, "asymmetry": 0.06, "isotope": "2H", "quadrupole_coupling_size_MHz": 0.189, "highest_NQR_line_MHz": 0.145}, "H15": {"Vzz_1e21_V_per_m2": 2.67, "asymmetry": 0.09, "isotope": "2H", "quadrupole_coupling_size_MHz": 0.184, "highest_NQR_line_MHz": 0.142}, "H16": {"Vzz_1e21_V_per_m2": 2.72, "asymmetry": 0.07, "isotope": "2H", "quadrupole_coupling_size_MHz": 0.188, "highest_NQR_line_MHz": 0.144}, "O1": {"Vzz_1e21_V_per_m2": -13.7, "asymmetry": 0.24, "isotope": "17O", "quadrupole_coupling_size_MHz": 8.49, "highest_NQR_line_MHz": 2.52}, "O2": {"Vzz_1e21_V_per_m2": 17.4, "asymmetry": 0.72, "isotope": "17O", "quadrupole_coupling_size_MHz": 10.7, "highest_NQR_line_MHz": 2.98}, "O3": {"Vzz_1e21_V_per_m2": -14.5, "asymmetry": 0.05, "isotope": "17O", "quadrupole_coupling_size_MHz": 8.95, "highest_NQR_line_MHz": 2.68}, "O4": {"Vzz_1e21_V_per_m2": 15.1, "asymmetry": 0.39, "isotope": "17O", "quadrupole_coupling_size_MHz": 9.32, "highest_NQR_line_MHz": 2.72}, "N": {"Vzz_1e21_V_per_m2": -7.61, "asymmetry": 0.09, "Vzz_axis": "at 88° to its shortest bond (to C)", "isotope": "14N", "quadrupole_coupling_size_MHz": 3.76, "highest_NQR_line_MHz": 2.91}, "F1": {"Vzz_1e21_V_per_m2": 27.7, "asymmetry": 0.03}, "F2": {"Vzz_1e21_V_per_m2": 27.2, "asymmetry": 0.03}, "F3": {"Vzz_1e21_V_per_m2": 27.4, "asymmetry": 0.03}}}, "structure": {"cell": {"a": 6.755, "b": 10.13, "c": 11.044, "alpha": 104.46, "beta": 102.8, "gamma": 94.52}, "sites": [["C", "2i", 0.0601, 0.2007, 0.1736], ["C", "2i", 0.0858, 0.8077, 0.9536], ["C", "2i", 0.2029, 0.3273, 0.2608], ["C", "2i", 0.2158, 0.4567, 0.2153], ["C", "2i", 0.2104, 0.988, 0.6179], ["C", "2i", 0.2279, 0.3768, 0.4021], ["C", "2i", 0.2413, 0.3113, 0.4985], ["C", "2i", 0.2397, 0.5204, 0.432], ["C", "2i", 0.2427, 0.7068, 0.318], ["C", "2i", 0.2659, 0.3913, 0.626], ["C", "2i", 0.2618, 0.5996, 0.5565], ["C", "2i", 0.2747, 0.534, 0.6547], ["C", "2i", 0.2847, 0.2051, 0.1855], ["C", "2i", 0.2947, 0.3944, 0.846], ["C", "2i", 0.3411, 0.0293, 0.7547], ["C", "2i", 0.3868, 0.1041, 0.2458], ["H", "2i", -0.0012, 0.1362, 0.2254], ["H", "2i", 0.1032, 0.8945, 0.5994], ["H", "2i", 0.1138, 0.7531, 0.3472], ["H", "2i", 0.1207, 0.0702, 0.6043], ["H", "2i", 0.1553, 0.4397, 0.8545], ["H", "2i", 0.2369, 0.2009, 0.4786], ["H", "2i", 0.2381, 0.709, 0.2195], ["H", "2i", 0.2496, 0.0568, 0.8246], ["H", "2i", 0.2693, 0.7104, 0.5788], ["H", "2i", 0.2914, 0.5952, 0.7527], ["H", "2i", 0.3108, 0.3196, 0.9016], ["H", "2i", 0.3035, 0.9717, 0.5478], ["H", "2i", 0.341, 0.2272, 0.1069], ["H", "2i", 0.3864, 0.7652, 0.3827], ["H", "2i", 0.4286, 0.474, 0.8834], ["H", "2i", 0.4608, 0.1148, 0.7705], ["O", "2i", 0.2152, 0.463, 0.1065], ["O", "2i", 0.2818, 0.3195, 0.7158], ["O", "2i", 0.3161, 0.043, 0.3116], ["O", "2i", 0.438, 0.9155, 0.7884], ["N", "2i", 0.2281, 0.5647, 0.3206], ["F", "2i", 0.0053, 0.198, 0.9514], ["F", "2i", 0.2089, 0.931, 0.994], ["F", "2i", 0.2108, 0.7107, 0.9465]], "relaxed_in": "r²SCAN+rVV10", "starting_structure": "a measured one from the Crystallography Open Database"}, "ground_state": {"method": "r²SCAN+rVV10", "program": "dft", "energy_above_hull_meV_per_atom": 260, "magnetic_order": "none"}, "notes_on_the_results": {"notes": ["By Löwdin's projections, N's p orbital along the axis of Vzz holds 1.55 electrons, and the two across it 1.18 each on average. These counts move charge from anions to cations, so they compare only between sites with like neighbours, and to about 0.03 electron. In our tests such counts followed large changes of a gradient, but not always those of about 10%.", "Where the asymmetry is near 1, Vzz's sign and axis say little.", "The remaining notes are on the crystal's structure and ground state.", "Its volume ends 6% smaller than in the measured structure from which it began. The calculation leaves out thermal and zero-point expansion."]}, "run_times": {"this_property": ["r²SCAN+rVV10 single point with electric field gradients (80 atoms, 60 k-points): 36 s on 16 vCPUs (AMD EPYC).", "r²SCAN+rVV10 single point (80 atoms, 60 k-points): 49 s on 16 vCPUs (AMD EPYC).", "Together these used 23 vCPU-minutes."]}}